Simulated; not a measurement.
{"material": "amorphous SiO₂/largely crystalline HfO₂ with an oxide layer of 75% Ba and 25% B", "family": "dipole layers between amorphous silica and largely crystalline hafnia", "design": {"dopant": "B", "codopant": "Ba", "share": 75}, "added_cations_1e14_per_cm2": {"B": 1.81, "Ba": 5.44}, "method": "Learned potentials made this structure. NEP89 quenched the two films, and PET-MAD relaxed them, and then, with every mass set to 25 u, melted the middle of the stack at 5000 K, held it at 3200 K for 4.5 ps, cooled it to 1400 K in 9 ps and then to 100 K, and relaxed it. r²SCAN at 500 eV (PAW, Γ point, dipole correction) then relaxed it for up to 12 steps, towards 0.12 eV/Å. Atoms tagged 0 stayed where the potentials put them, and those tagged 2 moved as one body. The undoped stacks' and crystalline oxides' values were calculated beforehand in the DFT code, with the same PAW files. A threshold shift is the vacuum step of a blank, which is the same stack with a layer of HfO₂, less this stack's.", "check_against_measurements": "This method missed its check: for six elements, differences between mean shifts were 0.32 V off, where 0.25 was allowed and predicting no change gives 0.44. That supports a large change's direction, and not its size. The other quantities are unchecked. No measured shift was compared for B. No measured shift was compared for Ba.", "limits": "There is no silicon channel, gate metal or fixed charge, and the layer was put at the interface by hand. The potentials have no explicit long-range electrostatics. PET-MAD's energies favour large dipoles more than r²SCAN's do, so it probably exaggerates differences between layers. The slab's free faces can set its gap. The melt's height is fixed by an assumed volume for each oxide, which the added thickness mostly repeats.", "note": "This is one small glass. Its step scatters from glass to glass by 0.6 to 1.2 V, depending on the layer, so only the mean of many is a prediction. A state's shares are as the DFT code divides it among the atoms, and another division would give other shares.", "zero_of_the_shifts": "The blank only adds HfO₂ to HfO₂, which should shift nothing, yet its vacuum step lies 0.26 ± 0.05 V from that of the stack with no layer, for an unknown cause. So the zero of these shifts is unsure by about that much, and those from the blank were mostly more negative than the measured ones.", "threshold_shift_of_all_cells_V": {"mean": -1.201, "standard_error": 0.093, "cells": 127, "mean_from_the_stack_with_no_layer": -0.94}, "r2SCAN": {"vacuum_step_hafnia_less_silica_eV": 1.68, "slab_gap_eV": 2.663, "highest_filled_state_shares": {"Si": 0.0, "O": 0.93, "Hf": 0.02, "B": 0.02, "Ba": 0.03}, "lowest_empty_state_shares": {"Si": 0.26, "O": 0.68, "Hf": 0.0, "B": 0.0, "Ba": 0.06}, "threshold_shift_V": -3.822, "largest_force_left_eV_per_angstrom": 0.352, "dopants": {"B": {"effective_coordination_number": 2.42, "oxygen_bond_angstrom": 1.314, "share_of_its_oxygens_on_Si": 0.2, "share_of_its_oxygens_on_Hf": 0.2}, "Ba": {"effective_coordination_number": 5.6, "oxygen_bond_angstrom": 2.698, "share_of_its_oxygens_on_Si": 0.48, "share_of_its_oxygens_on_Hf": 0.48}}, "Si_O_Si_bridges": 43, "oxygens_on_one_Si": 10, "O_O_bonds": 0}, "structure_from_the_learned_potentials": {"cell_angstrom": [10.5, 10.5, 30.0], "elements": "Si Si O O O Si O Si Si O O Si O O Si O O O O O O Si O O Si Si Si Si O O O Si O O O O Si O Si O O O O O Si O O O Si O O Si O Si O O Si O O O Si O Si O O O O O Si O Si O Hf O Hf O O O O O O O O O Hf Hf Hf Hf O O O O O O O Hf Hf Hf O O O O O Hf Hf O O O O Hf O Hf O O O Hf O Hf Hf O Hf O O Hf O O O O Hf Hf Hf O Hf O O O O O Hf O Hf O O O O O B Ba O O O Ba O Ba O O Ba Ba B Ba O", "tags": "11010011101110000100101101000010011000100000001101111100010111110011101111111111112121212122211211222122222122221212212212121221212111212111122211111111111111111", "positions_angstrom": [[9.882, 2.952, 12.672], [5.789, 7.562, 9.808], [6.332, 1.3, 5.451], [3.862, 3.665, 12.429], [5.314, 8.679, 8.659], [4.929, 1.329, 6.305], [5.321, 2.11, 13.42], [7.975, 4.083, 10.86], [5.219, 4.784, 15.534], [9.841, 3.925, 7.178], [6.448, 3.943, 11.503], [9.558, 10.361, 13.22], [2.685, 2.106, 10.236], [1.359, 10.039, 5.698], [8.41, 9.022, 7.645], [3.289, 8.158, 5.878], [5.456, 6.79, 6.674], [8.628, 5.507, 11.161], [3.045, 9.826, 7.891], [9.927, 9.384, 7.216], [4.507, 6.609, 10.281], [8.284, 3.799, 7.64], [0.41, 9.542, 12.817], [1.529, 7.477, 11.179], [10.483, 0.13, 6.343], [0.796, 8.854, 11.412], [7.74, 1.018, 6.226], [6.879, 6.454, 7.369], [4.402, 2.863, 6.385], [0.426, 1.409, 7.213], [9.909, 1.44, 13.306], [3.821, 6.833, 6.657], [3.861, 0.31, 5.615], [2.462, 5.091, 20.654], [0.217, 7.515, 15.078], [8.003, 7.577, 7.04], [0.567, 2.962, 7.604], [3.082, 6.84, 8.136], [1.624, 3.305, 10.407], [7.867, 2.301, 7.212], [8.279, 9.181, 9.237], [9.19, 0.723, 5.472], [6.716, 6.516, 8.988], [3.444, 5.372, 6.031], [4.472, 10.071, 8.664], [1.948, 3.514, 7.03], [2.837, 2.35, 14.642], [4.141, 10.452, 10.191], [2.856, 9.693, 6.26], [8.802, 2.824, 11.446], [3.119, 0.913, 12.449], [3.442, 5.756, 9.363], [6.785, 8.19, 10.964], [9.618, 8.506, 15.685], [8.104, 3.951, 9.232], [0.556, 2.949, 9.222], [3.469, 4.04, 6.98], [1.541, 10.131, 10.638], [7.447, 10.14, 7.007], [9.1, 9.684, 14.6], [5.503, 3.628, 12.786], [4.102, 5.094, 18.664], [3.641, 2.209, 13.292], [0.857, 3.313, 11.833], [3.98, 4.497, 8.485], [5.157, 0.792, 7.838], [2.202, 4.91, 10.152], [8.379, 10.121, 12.022], [2.823, 0.608, 10.894], [7.414, 4.981, 6.944], [8.232, 9.013, 10.851], [9.716, 8.304, 10.953], [6.774, 7.398, 17.063], [1.319, 4.314, 15.458], [7.761, 1.78, 20.321], [6.023, 5.322, 20.43], [4.202, 7.696, 18.944], [3.459, 7.534, 14.084], [4.443, 2.532, 18.815], [5.518, 6.322, 15.956], [5.868, 9.15, 17.354], [9.486, 2.653, 20.963], [2.469, 9.499, 24.54], [5.945, 7.854, 20.912], [2.467, 2.815, 23.015], [2.5, 3.728, 18.912], [5.966, 8.063, 23.02], [9.688, 9.064, 19.142], [4.217, 6.66, 22.534], [5.979, 2.74, 20.936], [9.468, 9.495, 24.545], [7.717, 9.182, 22.728], [2.466, 1.438, 24.487], [7.694, 8.187, 18.947], [2.502, 2.311, 20.746], [4.219, 0.149, 24.112], [2.444, 8.93, 19.112], [7.733, 6.508, 20.3], [2.468, 6.689, 24.49], [0.717, 9.182, 22.724], [0.72, 6.661, 22.533], [9.134, 0.423, 19.702], [0.717, 3.932, 22.722], [5.967, 2.815, 23.015], [7.718, 0.148, 24.113], [2.465, 4.247, 24.541], [7.716, 6.662, 22.534], [0.821, 2.472, 18.727], [4.216, 1.411, 22.531], [7.718, 5.398, 24.113], [0.72, 1.41, 22.529], [9.468, 2.814, 23.014], [9.444, 7.928, 20.862], [5.969, 4.243, 24.544], [3.923, 10.267, 19.551], [4.217, 5.399, 24.116], [7.719, 1.41, 22.53], [5.709, 9.121, 19.356], [0.718, 5.398, 24.112], [9.468, 6.685, 24.488], [0.515, 1.469, 20.336], [4.218, 3.933, 22.727], [2.485, 7.698, 20.888], [9.468, 8.064, 23.019], [6.284, 0.34, 20.167], [4.221, 9.185, 22.723], [9.468, 1.434, 24.483], [9.38, 5.441, 20.14], [2.469, 8.065, 23.018], [4.444, 1.465, 20.456], [0.718, 0.149, 24.111], [3.639, 4.645, 15.236], [4.15, 6.275, 20.412], [0.749, 7.691, 18.862], [5.967, 9.493, 24.549], [2.76, 3.161, 16.962], [9.468, 4.245, 24.542], [0.971, 10.1, 19.826], [5.945, 4.091, 18.671], [7.578, 2.887, 18.715], [0.734, 6.22, 20.279], [5.969, 1.433, 24.482], [7.718, 3.933, 22.725], [5.965, 6.684, 24.49], [7.18, 5.785, 18.232], [1.148, 5.165, 18.488], [2.529, 3.705, 15.698], [1.619, 5.707, 13.382], [5.901, 7.947, 13.636], [9.761, 9.194, 17.135], [2.574, 9.308, 17.237], [10.335, 6.278, 9.512], [5.947, 4.628, 13.996], [9.803, 3.92, 17.164], [5.854, 3.786, 16.603], [9.584, 4.144, 13.652], [3.965, 0.832, 16.634], [2.411, 6.797, 16.591], [4.689, 7.746, 13.882], [8.009, 6.372, 13.535], [8.265, 7.538, 15.833]]}, "structure_after_r2SCAN": {"cell_angstrom": [10.5, 10.5, 30.0], "elements": "Si Si O O O Si O Si Si O O Si O O Si O O O O O O Si O O Si Si Si Si O O O Si O O O O Si O Si O O O O O Si O O O Si O O Si O Si O O Si O O O Si O Si O O O O O Si O Si O Hf O Hf O O O O O O O O O Hf Hf Hf Hf O O O O O O O Hf Hf Hf O O O O O Hf Hf O O O O Hf O Hf O O O Hf O Hf Hf O Hf O O Hf O O O O Hf Hf Hf O Hf O O O O O Hf O Hf O O O O O B Ba O O O Ba O Ba O O Ba Ba B Ba O", "tags": "11010011101110000100101101000010011000100000001101111100010111110011101111111111112121212122211211222122222122221212212212121221212111212111122211111111111111111", "positions_angstrom": [[9.956, 2.882, 12.627], [5.801, 7.568, 9.821], [6.332, 1.3, 5.451], [3.945, 3.504, 12.617], [5.314, 8.679, 8.659], [4.929, 1.329, 6.305], [5.585, 1.882, 13.125], [7.995, 4.099, 10.885], [5.448, 4.72, 15.705], [9.841, 3.925, 7.178], [6.481, 3.991, 11.531], [9.668, 10.286, 13.235], [2.706, 2.054, 10.17], [1.359, 10.039, 5.698], [8.41, 9.022, 7.645], [3.289, 8.158, 5.878], [5.456, 6.79, 6.674], [8.675, 5.504, 11.209], [3.045, 9.826, 7.891], [9.927, 9.384, 7.216], [4.519, 6.608, 10.271], [8.284, 3.799, 7.64], [0.482, 9.434, 12.791], [1.588, 7.4, 11.125], [10.483, 0.13, 6.343], [0.857, 8.78, 11.373], [7.74, 1.018, 6.226], [6.879, 6.454, 7.369], [4.402, 2.863, 6.385], [0.426, 1.409, 7.213], [10.016, 1.361, 13.192], [3.821, 6.833, 6.657], [3.861, 0.31, 5.615], [2.876, 5.124, 20.915], [0.271, 7.483, 15.054], [8.003, 7.577, 7.04], [0.567, 2.962, 7.604], [3.082, 6.84, 8.136], [1.67, 3.264, 10.382], [7.867, 2.301, 7.212], [8.279, 9.181, 9.237], [9.19, 0.723, 5.472], [6.716, 6.516, 8.988], [3.444, 5.372, 6.031], [4.472, 10.071, 8.664], [1.948, 3.514, 7.03], [3.368, 1.868, 14.781], [4.174, 10.435, 10.185], [2.856, 9.693, 6.26], [8.827, 2.826, 11.44], [3.143, 0.821, 12.402], [3.447, 5.76, 9.374], [6.816, 8.202, 10.934], [9.759, 8.519, 15.746], [8.104, 3.951, 9.232], [0.556, 2.949, 9.222], [3.469, 4.04, 6.98], [1.574, 10.07, 10.592], [7.447, 10.14, 7.007], [9.275, 9.732, 14.68], [5.606, 3.502, 12.825], [4.518, 5.106, 18.931], [3.904, 1.918, 13.338], [0.914, 3.243, 11.796], [3.98, 4.497, 8.485], [5.157, 0.792, 7.838], [2.246, 4.861, 10.155], [8.452, 10.004, 12.081], [2.837, 0.567, 10.864], [7.414, 4.981, 6.944], [8.286, 8.963, 10.856], [9.791, 8.29, 10.86], [7.008, 7.351, 17.265], [1.52, 4.471, 15.8], [8.178, 1.759, 20.534], [6.458, 5.346, 20.634], [4.654, 7.702, 19.138], [3.451, 7.398, 14.046], [4.789, 2.545, 19.034], [5.941, 6.249, 15.954], [6.234, 9.153, 17.544], [9.895, 2.651, 21.152], [2.898, 9.513, 24.741], [6.382, 7.878, 21.107], [2.896, 2.828, 23.216], [2.898, 3.775, 19.222], [6.395, 8.077, 23.221], [10.09, 9.073, 19.27], [4.646, 6.674, 22.735], [6.39, 2.763, 21.109], [9.897, 9.509, 24.746], [8.145, 9.196, 22.928], [2.895, 1.452, 24.688], [8.084, 8.161, 19.093], [2.919, 2.328, 20.977], [4.648, 0.163, 24.313], [2.882, 8.947, 19.306], [8.145, 6.543, 20.508], [2.896, 6.703, 24.691], [1.146, 9.196, 22.925], [1.149, 6.675, 22.734], [9.541, 0.424, 19.848], [1.146, 3.946, 22.923], [6.396, 2.829, 23.216], [8.147, 0.162, 24.314], [2.894, 4.261, 24.742], [8.144, 6.676, 22.735], [1.228, 2.534, 19.004], [4.645, 1.425, 22.732], [8.146, 5.412, 24.314], [1.148, 1.424, 22.73], [9.896, 2.828, 23.215], [9.87, 7.962, 21.015], [6.397, 4.257, 24.745], [4.342, 10.272, 19.774], [4.646, 5.412, 24.316], [8.147, 1.424, 22.731], [6.134, 9.142, 19.555], [1.147, 5.412, 24.313], [9.897, 6.699, 24.688], [0.936, 1.458, 20.561], [4.646, 3.947, 22.928], [2.896, 7.721, 21.067], [9.896, 8.078, 23.22], [6.689, 0.35, 20.385], [4.649, 9.199, 22.924], [9.896, 1.448, 24.684], [9.795, 5.478, 20.286], [2.897, 8.079, 23.218], [4.857, 1.471, 20.674], [1.147, 0.163, 24.312], [3.83, 4.747, 15.489], [4.575, 6.307, 20.631], [1.161, 7.731, 19.021], [6.396, 9.506, 24.75], [3.059, 3.282, 17.214], [9.897, 4.259, 24.743], [1.374, 10.114, 19.958], [6.31, 4.075, 18.927], [7.941, 2.858, 18.917], [1.164, 6.294, 20.501], [6.397, 1.447, 24.683], [8.147, 3.947, 22.926], [6.393, 6.698, 24.691], [7.558, 5.738, 18.382], [1.59, 5.246, 18.754], [2.746, 4.04, 16.16], [1.706, 5.466, 13.518], [5.844, 7.394, 13.249], [10.103, 9.114, 17.202], [2.969, 9.352, 17.434], [10.365, 6.188, 9.567], [6.054, 4.352, 14.144], [10.051, 4.071, 17.794], [6.06, 3.756, 16.813], [9.768, 4.066, 13.641], [4.379, 0.921, 16.884], [2.379, 7.078, 16.619], [4.662, 7.408, 13.67], [8.087, 6.165, 13.8], [8.37, 7.634, 15.918]]}, "run_times": ["melt and quench of 2 cells with the learned potential PET-MAD, 64 runs (161 atoms): 2,412 to 5,776 s each on 4 vCPUs (AMD EPYC, Intel Xeon).", "r²SCAN relaxation, 127 runs (161 atoms): 145 to 1,361 s each on 16 vCPUs (AMD EPYC, Intel Xeon).", "HSE06 single point, 4 runs (161 atoms): 415 to 1,049 s each on 16 vCPUs (AMD EPYC, Intel Xeon)."]}